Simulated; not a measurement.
{"material": "Al4Ca", "space_group": "I4/mmm (139)", "method": "Plane-wave PAW DFT in our DFT code, on a perfect, fully ordered crystal, which may really be disordered, or stable only at another pressure or temperature. The main method, r²SCAN, relaxed it at 0 K within its space group, and searched its primitive cell for a lower electronic or magnetic state. Its Fermi surface is in r²SCAN, PBEsol, LAK (the meta-GGA of Lebeda, Aschebrock and Kümmel) and HSE06, all from that structure and any moments, with no further search. Spin–orbit coupling is left out unless it's named. The interpolated bands were cut into sheets at a row of energies, for a thermal mean at 295 K, and Chambers's formula was summed over the electrons' semiclassical orbits on them, without magnetic breakdown. Except in any section on phonons, the scattering isn't calculated. Every state is assumed to have either the same mean free path λ or the same relaxation time, whose size then cancels from the weak-field Hall coefficient. In r²SCAN, PBEsol, LAK and HSE06 the sheets are the program's coarser ones, since the run with the usual ones failed. The Hall tensors for assumed scattering in r²SCAN, PBEsol, LAK and HSE06, at 295 K, and any bands' parts of them, come instead from further runs, in which our own code summed the weak-field limit of Chambers's formula over the sheets' triangles, with no orbits. Those sheets were cut at the usual accuracy, though in r²SCAN, PBEsol, LAK and HSE06 without the program's optional refinement.", "definitions": "The Hall tensor R is that of E = (R B) × J, and is negative for electrons. Its mean is a third of its trace. The Hall density is 1/|eR|, from that mean, and counts the carriers only for a single round pocket. ρλ is the resistivity times an equal path, and its mean is that of the mean conductivity. The Hall mobility is the size of the mean R over the mean resistivity, so in an anisotropic metal it mixes directions. It's left out where the anisotropy is extreme, or puts it above the mobility for every choice of axes. The ballistic conductance is per area of the named plane. x lies along a, y in the plane of a and b, and z at right angles to both.", "tests": "Our tests, as shares of a Hall tensor's largest component (or of 0.5e-10 m³/C, if that is more), for assumed scattering: in the main method, finer meshes and sheets moved about 4,000 metals' tensors at 0 K by a median 0.3%, about one in 100 by over 10%, and the worst by 56%. Our own sum over the triangles stands in for the orbits where the usual sheets failed, where ρλ differs over tenfold between directions, or where the tensors at 0 and 295 K lie very far apart. In PBEsol, VASP with BoltzTraP2 repeated 131 cells of up to 8 atoms within a median 2.5% for equal paths and 5% for equal times, though a tenth were over about 20% off, and the worst 73%. The finer settings moved the mean transverse magnetoresistance at 100 T nm by a median 0.3% of itself and up to 20%, where it's over 0.001%. HSE06's k-mesh is twice as coarse as the others', and neither it nor the phonons' meshes were tested.", "lab_check": "Our Hall coefficients missed their lab check, which was fixed beforehand for equal paths. In 15 nonmagnetic compounds at room temperature, two of them silicides and none an aluminide, the main method's differed from the measured ones by a median 59%, with one sign wrong, and 5 of 14 elements' signs were wrong too. For equal times the compounds' differed by 57%, with no sign wrong. With the phonons' own scattering they differed by 39%, with no sign wrong, in the 14 that gave a value. Most of the measurements are of films or were read off figures, and three doubtful ones were left out. Other studies of three of our worst misses, which we looked for only afterwards, differ from those used by up to tenfold and lie nearer to ours, so these figures may overstate our errors up to twofold.", "doubts": ["Some of these results are doubtful; see the notes after them."], "with_the_phonons'_scattering": "Its phonons weren't calculated, so its stability is unchecked too.", "Hall_coefficient_at_295_K_for_assumed_scattering_1e-10_m3_C": {"r²SCAN": {"equal_mean_free_paths": {"field along a": -3.71, "field along c": -1.27, "mean": -2.9}, "equal_relaxation_times": {"field along a": 2.7, "field along c": 0.812, "mean": 2.07}}, "PBEsol": {"equal_mean_free_paths": {"field along a": -4.79, "field along c": -2.45, "mean": -4.01}, "equal_relaxation_times": {"field along a": 1.11, "field along c": -0.867, "mean": 0.45}}, "LAK": {"equal_mean_free_paths": {"field along a": -3.65, "field along c": -1.07, "mean": -2.79}, "equal_relaxation_times": {"field along a": 3.05, "field along c": 0.96, "mean": 2.35}}, "HSE06": {"equal_mean_free_paths": {"field along a": -2.67, "field along c": -1.49, "mean": -2.28}, "equal_relaxation_times": {"field along a": 3.1, "field along c": 0.728, "mean": 2.31}}}, "its_mean_for_equal_paths": {"sign": "All 4 methods with a value have it negative, though they share that assumption.", "range_across_methods_1e-10_m3_C": 1.73, "as_percent_of_their_mean_size": 58.0, "equal_times_give_the_opposite_sign_in": ["r²SCAN", "PBEsol", "LAK", "HSE06"]}, "by_band_in_r²SCAN_for_equal_paths": {"about": "The bands near the Fermi level, upwards in energy, but for those with next to no part. Two that a screw axis sticks together on a face of the zone count as one.", "bands": [{"percent_of_the_conductivity": 0.0, "part_of_the_mean_Hall_coefficient_1e-10_m3_C": 0.012}, {"percent_of_the_conductivity": 51.9, "part_of_the_mean_Hall_coefficient_1e-10_m3_C": 6.56}, {"percent_of_the_conductivity": 48.1, "part_of_the_mean_Hall_coefficient_1e-10_m3_C": -9.47}]}, "magnetoresistance": {"about": "The rise of the resistivity in a field, in % and to no finer than 0.001, for equal paths. It depends only on the field times the path. A mean is over fields and currents along x, y and z. These values have no lab check.", "transverse_mean": {"r²SCAN": {"100 T nm": 3.9, "1000 T nm": 85.0}, "PBEsol": {"100 T nm": 4.1, "1000 T nm": 90.0}, "LAK": {"100 T nm": 4.0, "1000 T nm": 86.0}, "HSE06": {"100 T nm": 3.9, "1000 T nm": 83.0}}, "longitudinal_mean": {"r²SCAN": {"100 T nm": 2.1, "1000 T nm": 29.0}, "PBEsol": {"100 T nm": 2.3, "1000 T nm": 30.0}, "LAK": {"100 T nm": 2.2, "1000 T nm": 29.0}, "HSE06": {"100 T nm": 2.1, "1000 T nm": 27.0}}, "in_r²SCAN_at_100_T_nm": {"field along x": {"current along x": 1.9, "current along y": 4.2, "current along z": 4.1}, "field along y": {"current along x": 4.2, "current along y": 1.9, "current along z": 4.1}, "field along z": {"current along x": 3.3, "current along y": 3.3, "current along z": 2.5}}}, "Fermi_surface": {"r²SCAN": {"rho_lambda_1e-16_ohm_m2": {"along a": 15.5, "along c": 37.1, "mean": 19.2}, "mean_speed_1e5_m_s": 8.46, "ballistic_conductance_1e15_S_m2": {"(001)": 0.257, "(100)": 0.446, "(110)": 0.449, "(101)": 0.425, "(111)": 0.438}}, "PBEsol": {"rho_lambda_1e-16_ohm_m2": {"along a": 14.5, "along c": 33.1, "mean": 17.8}, "mean_speed_1e5_m_s": 8.0, "ballistic_conductance_1e15_S_m2": {"(001)": 0.279, "(100)": 0.478, "(110)": 0.483, "(101)": 0.457, "(111)": 0.472}}, "LAK": {"rho_lambda_1e-16_ohm_m2": {"along a": 15.8, "along c": 38.1, "mean": 19.6}, "mean_speed_1e5_m_s": 8.51, "ballistic_conductance_1e15_S_m2": {"(001)": 0.253, "(100)": 0.437, "(110)": 0.44, "(101)": 0.416, "(111)": 0.43}}, "HSE06": {"rho_lambda_1e-16_ohm_m2": {"along a": 15.3, "along c": 40.6, "mean": 19.3}, "mean_speed_1e5_m_s": 9.44, "ballistic_conductance_1e15_S_m2": {"(001)": 0.243, "(100)": 0.451, "(110)": 0.452, "(101)": 0.429, "(111)": 0.441}}}, "at_0_K": {"Hall_coefficient_1e-10_m3_C": {"r²SCAN": {"equal_mean_free_paths": {"field along a": -4.03, "field along c": -1.5, "mean": -3.19}, "equal_relaxation_times": {"field along a": 2.54, "field along c": 0.839, "mean": 1.97}}}, "largest_change_of_a_component_with_finer_meshes_and_sheets_in_r²SCAN": {"equal_mean_free_paths": {"1e-10_m3_C": 0.008, "percent_of_the_largest_component": 0.2}, "equal_relaxation_times": {"1e-10_m3_C": 0.003, "percent_of_the_largest_component": 0.1}}}, "second_code": {"method": "VASP 6.6.1's PBEsol bands on the same structure, interpolated by BoltzTraP2 and summed at 295 K by our own code. That interpolation converges slowly where bands cross, so its values on a coarser mesh are given too.", "Hall_coefficient_1e-10_m3_C_from_4356_distinct_k_points": {"equal_mean_free_paths": {"field along a": -4.62, "field along c": -3.49, "mean": -4.25}, "equal_relaxation_times": {"field along a": 1.39, "field along c": -1.26, "mean": 0.51}}, "Hall_coefficient_1e-10_m3_C_from_1768_distinct_k_points": {"equal_mean_free_paths": {"field along a": -4.3, "field along c": -4.26, "mean": -4.29}, "equal_relaxation_times": {"field along a": 1.86, "field along c": -1.64, "mean": 0.692}}, "largest_difference_from_dft's_PBEsol_as_percent_of_its_largest_component": {"equal_mean_free_paths": 22.0, "equal_relaxation_times": 35.0}}, "copper_calculated_likewise": {"Hall_coefficient_at_295_K_1e-10_m3_C": {"with_the_phonons'_scattering": {"r²SCAN": -0.399, "PBEsol": -0.389, "RPBE": -0.477}, "equal_mean_free_paths": {"r²SCAN": -0.357, "PBEsol": -0.358, "LAK": -0.35, "HSE06": -0.375}, "equal_relaxation_times": {"r²SCAN": -0.452, "PBEsol": -0.453, "LAK": -0.444, "HSE06": -0.472}}, "transverse_magnetoresistance_at_100_T_nm_percent": {"r²SCAN": 0.027, "PBEsol": 0.027, "LAK": 0.027, "HSE06": 0.028}}, "structure_in_r²SCAN": {"conventional_cell": {"lengths_A": [4.3331, 4.3331, 11.1918], "angles_deg": [90.0, 90.0, 90.0]}, "primitive_vectors_A": [[-2.1666, 2.1666, 5.5959], [2.1666, -2.1666, 5.5959], [2.1666, 2.1666, -5.5959]], "fractional_sites": [["Ca", 0.0, 0.0, 0.0], ["Al", 0.75, 0.25, 0.5], ["Al", 0.3863, 0.3863, 0.0], ["Al", 0.6137, 0.6137, 0.0], ["Al", 0.25, 0.75, 0.5]]}, "notes_on_the_results": {"doubts": ["The mean Hall coefficient's sign depends on the scattering: r²SCAN's for equal paths is the opposite of that for equal times, and so may be wrong.", "In r²SCAN its bands' parts of the mean Hall coefficient for equal paths nearly cancel, so unequal scattering could change even its sign.", "In r²SCAN its ρλ differs 2.4-fold between directions, so a polycrystal's Hall coefficient can lie far from this mean."]}, "run_times": ["r²SCAN relaxation of the crystal, with a search for lower electronic states, in our DFT code (5 atoms): 234 s on 16 vCPUs (AMD EPYC).", "r²SCAN Fermi sheets at 295 K, with their orbits in a magnetic field, in our DFT code, in which at least one calculation stopped for want of memory: 31 s on 16 vCPUs (Intel Xeon).", "r²SCAN Fermi sheets at 295 K, with their orbits in a magnetic field, in our DFT code (5 atoms): 218 s on 16 vCPUs (Intel Xeon).", "r²SCAN Fermi sheets at 0 K, with their orbits in a magnetic field, in our DFT code, 2 runs (5 atoms): 48 to 75 s each on 16 vCPUs (AMD EPYC, Intel Xeon).", "PBEsol Fermi sheets at 295 K, with their orbits in a magnetic field, in our DFT code, in which at least one calculation stopped for want of memory: 59 s on 16 vCPUs (Intel Xeon).", "PBEsol Fermi sheets at 295 K, with their orbits in a magnetic field, in our DFT code (5 atoms): 66 s on 16 vCPUs (Intel Xeon).", "LAK Fermi sheets at 295 K, with their orbits in a magnetic field, in our DFT code, in which at least one calculation stopped for want of memory: 40 s on 16 vCPUs (Intel Xeon).", "LAK Fermi sheets at 295 K, with their orbits in a magnetic field, in our DFT code (5 atoms): 80 s on 16 vCPUs (Intel Xeon).", "HSE06 Fermi sheets at 295 K, with their orbits in a magnetic field, in our DFT code, in which at least one calculation stopped for want of memory: 42 s on 16 vCPUs (Intel Xeon).", "HSE06 Fermi sheets at 295 K, with their orbits in a magnetic field, in our DFT code (5 atoms): 62 s on 16 vCPUs (AMD EPYC).", "r²SCAN Fermi sheets at 295 K, for the sum over their triangles, in our DFT code (5 atoms): 84 s on 16 vCPUs (Intel Xeon).", "PBEsol Fermi sheets at 295 K, for the sum over their triangles, in our DFT code (5 atoms): 31 s on 16 vCPUs (AMD EPYC).", "LAK Fermi sheets at 295 K, for the sum over their triangles, in our DFT code (5 atoms): 51 s on 16 vCPUs (AMD EPYC).", "HSE06 Fermi sheets at 295 K, for the sum over their triangles, in our DFT code (5 atoms): 35 s on 16 vCPUs (AMD EPYC)."]}